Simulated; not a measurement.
{"formula": "SrGeOS2", "space_group": "P2_12_12_1", "property": "Pockels effect", "method": {"name": "r²SCAN perturbation theory for χ⁽²⁾, the Raman tensors, the Born charges and the vibrations at Γ, in a clamped cell at 0 K and at low optical frequency", "program": "The DFT code, with our own scripts for combining those by Veithen, Gonze and Ghosez's formula", "known_error": "In our tests on ten bulk crystals with gaps over 1.5 eV in r²SCAN, a main entry was typically 16% from the measured one and 0.6 to 1.3 times it, but three or four times off against films of AlN and GaN, and other entries were rougher."}, "notes": ["r is in Voigt's notation, with x, y and z along a, b and c. Symmetry gives the entries that aren't listed, and all change sign in the inverted crystal.", "Each largest value is over all polarisations of the light and directions of the field. The field's sense, which isn't given, is the one that makes r positive, and its parts' signs follow that.", "A field E changes the refractive index n by −n³rE/2.", "The remaining notes are on the crystal's structure and ground state.", "The gap in r²SCAN is typically 20 to 30% too narrow, by our tests."], "values": {"largest_r_pm_per_V": 1.47, "largest_n3r_pm_per_V": 11.2, "largest_n3r_over_the_permittivity_along_the_field_pm_per_V": 1.21, "of_the_largest_r": {"light_polarised": "at θ = 90° from z and φ = 45° from x", "field": "along c", "electrons_part_pm_per_V": 0.21, "ions_part_pm_per_V": 1.26, "clamped_permittivity_along_the_field": 9.2, "vibrations_that_give_most": [{"frequency_cm-1": 120, "part_pm_per_V": 1.03, "kinetic_energy": "71% on S and 24% on Sr"}, {"frequency_cm-1": 96, "part_pm_per_V": 0.71, "kinetic_energy": "43% on Sr, 36% on Ge and 15% on S"}, {"frequency_cm-1": 193, "part_pm_per_V": -0.59, "kinetic_energy": "79% on S"}]}, "r_pm_per_V": {"r63": 1.47, "r41": 1.02, "r52": -0.17}, "electrons_parts_pm_per_V": {"r63": 0.21, "r41": 0.19, "r52": 0.21}, "ions_parts_pm_per_V": {"r63": 1.26, "r41": 0.83, "r52": -0.38}, "refractive_indices_for_light_polarised": {"along a": 1.903, "along b": 2.031, "along c": 2.0}}, "structure": {"cell": {"a": 4.69, "b": 8.106, "c": 12.205}, "sites": [["Sr", "4a", 0.1114, 0.0799, 0.1434], ["Ge", "4a", 0.2392, 0.3436, 0.5687], ["O", "4a", 0.022, 0.823, 0.0372], ["S", "4a", 0.0909, 0.4158, 0.0312], ["S", "4a", 0.1086, 0.2622, 0.7299]], "relaxed_in": "r²SCAN", "starting_structure": "a guess, made by putting other elements into another crystal's structure, and relaxing or resizing it with learned potentials"}, "ground_state": {"method": "r²SCAN", "program": "dft", "energy_above_hull_meV_per_atom": 0, "magnetic_order": "none"}, "notes_on_the_results": {"notes": ["The electrons' response keeps r²SCAN's own gap, which is about 3.7 eV on its k-mesh, though a mesh can miss the band edges. The cell is clamped, as above its acoustic resonances, so the part that a piezoelectric strain adds is left out.", "The product n³r is largest for about the same light and field as r.", "The ratio of n³r to the clamped permittivity along the field is largest for about the same light and field as r."]}, "run_times": {"this_property": ["r²SCAN DFPT Raman tensors and χ⁽²⁾ with their ground state (20 atoms, 16 k-points, 30-point k-mesh for the density and further k-points of its own for the field's response): 3.0 min on 16 vCPUs (AMD EPYC).", "r²SCAN DFPT Γ-point phonons, permittivity and Born charges with their ground state (20 atoms, 24 k-points, further k-points of its own for the field's response): 75 s on 16 vCPUs (AMD EPYC).", "Together these used 67 vCPU-minutes."]}}